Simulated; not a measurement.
{"formula": "Na3Ga3Te2O12", "space_group": "Ia-3d", "property": "relaxed structure and formation energy", "method": {"name": "r²SCAN", "program": "dft", "known_error": "On oxides and halides in our tests, it missed measured formation enthalpies by 0.07 eV per atom and volumes by 1% on average. Its competing phases and elements may have used any of our builds. Put on one zero, their energies agreed within 0.13 meV per atom in nine of ten, but about one magnetic run in fifty ended in another state."}, "notes": ["A learned potential took the relaxation's first steps, and DFT finished it. No distortion of lower symmetry was looked for, except any that an order of spins or orbitals brings, so the crystal may be unstable against one.", "The values with spin–orbit coupling rest on a further run, with no atom moved. All the others leave it out.", "The hull is built from a list of measured and predicted phases of these elements, in the same method. Most of those were relaxed by a learned potential and then loosely by DFT, which in a few left the potential's cell as it was.", "The formation energy is relative to bcc Na, α-Ga, trigonal Te and O₂ molecules.", "Our list of phases has no other structure of this formula, so none was compared.", "The gap in r²SCAN is typically 20 to 30% too narrow, by our tests."], "values": {"formation_energy_eV_per_atom": -1.755, "energy_above_hull_meV_per_atom": 0, "cohesive_energy_eV_per_atom": 4.27, "band_gap_eV": 2.87, "gap_is_direct": true, "least_direct_gap_eV": 2.87, "density_g_per_cm3": 5.09, "volume_Å3_per_atom": 11.84, "magnetic_order": "none", "formation_energy_with_spin_orbit_eV_per_atom": -1.747, "band_gap_with_spin_orbit_eV": 2.87, "least_direct_gap_with_spin_orbit_eV": 2.87, "dimensions_of_bonding": 3, "is_polar": false, "nearest_neighbours_Å": {"Ga–O": 1.84, "Te–O": 1.92, "Na–O": 2.39}, "neighbours": {"Na": "8 O (4 at 2.39 and 4 at 2.56 Å)", "Ga": "4 O at 1.84 Å [GaO₄ tetrahedron, angles 101 to 114°]", "Te": "6 O at 1.92 Å [TeO₆ octahedron]", "O": "1 Ga at 1.84 Å, 1 Te at 1.92 Å (Ga–O–Te 134°) and 2 Na at 2.39 and 2.56 Å"}, "shortest_distances_of_other_pairs_Å": {"Na–Ga": 3.09, "Na–Na": 3.79, "Ga–Ga": 3.79}, "lowest_mixture_of_other_formulas": [{"formula": "NaGaTeO5", "space_group": "C2/c", "share_of_atoms": 0.667, "formation_energy_eV_per_atom": -1.635, "structure_is_from": "Alexandria"}, {"formula": "Ga2O3", "space_group": "C2/m", "share_of_atoms": 0.167, "formation_energy_eV_per_atom": -2.087, "structure_is_from": "the Materials Project"}, {"formula": "Na4TeO5", "space_group": "P-1", "share_of_atoms": 0.167, "formation_energy_eV_per_atom": -1.699, "structure_is_from": "the Materials Project"}], "energy_above_that_mixture_meV_per_atom": -34}, "structure": {"cell": {"a": 12.372}, "sites": [["Na", "24c", 0.125, 0, 0.25], ["Ga", "24d", 0.375, 0, 0.25], ["Te", "16a", 0, 0, 0], ["O", "96h", 0.0304, 0.0465, 0.6451]], "relaxed_in": "r²SCAN", "before_relaxation": {"source": "a calculated one from the Materials Project", "space_group": "Ia-3d", "cell": {"a": 12.545}, "sites": [["Na", "24c", 0.125, 0, 0.25], ["Ga", "24d", 0.375, 0, 0.25], ["Te", "16a", 0, 0, 0], ["O", "96h", 0.03, 0.0466, 0.6454]]}}, "notes_on_the_results": {"notes": ["Through its 8 O, Na shares edges with 4 Na, 2 Ga and 4 Te, and corners with 4 Ga. Through its 4 O, Ga shares edges with 2 Na, and corners with 4 Na and 4 Te. Through its 6 O, Te shares edges with 6 Na, and corners with 6 Ga.", "The relaxed crystal is itself among the listed phases, one from the Materials Project, and the Materials Project or the COD lists a sample in its space group.", "No moments survive from a start with parallel spins.", "The band gap is direct, at Γ."]}, "run_times": {"relaxation_and_ground_state": ["The learned potential PET-MAD, first guess at the structure, which DFT may not use (80 atoms): 18 s on 4 vCPUs (AMD EPYC).", "r²SCAN single point, 3 runs (80 atoms): from 15 s (2×2×2 k-mesh) to 74 s (3×3×3 k-mesh, spin-polarised) on 4 vCPUs, summing to 1.9 min.", "r²SCAN relaxation (80 atoms, 3×3×3 k-mesh, 5 steps): 80 s on 4 vCPUs (Intel Xeon Platinum 8375C).", "r²SCAN single point with band energies, 2 runs (80 atoms, 3×3×3 k-mesh): 24 s (bands at 2 k-points) and 53 s (bands at 8 k-points) on 4 vCPUs.", "r²SCAN+SOC single point with band energies (80 atoms, 2×2×2 k-mesh, bands at 4 k-points): 4 s on one H100 GPU.", "r²SCAN+SOC single point with band energies (80 atoms, 2×2×2 k-mesh, bands at 4 k-points): 25 s on 16 vCPUs (AMD EPYC 9R45).", "Together these used 26 vCPU-minutes and 4 s of an H100."]}}